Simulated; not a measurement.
{"material": "amorphous Si₆₄Mg₃₆ oxide", "nominal_atomic_percent": {"Mg": 13.64, "O": 62.12, "Si": 24.24}, "how_its_cells_were_made": "The learned potential PET-MAD-S 1.6 cooled 6 melts of about 99 atoms (starting temperature 3400 to 4200 K) at 75 to 92 K/ps, with its pressure corrected to DFT's, to 45% of their starting temperature, and then to 300 K in a few ps. VASP, in r²SCAN+rVV10 without spin, then relaxed each glass's atoms and volume at 0 K. Springs kept the hot anions from pairing. So fast a quench leaves more disorder than a real glass has, and the composition may really crystallise or unmix.", "cells": 6, "density": {"method": "The volume that VASP's r²SCAN+rVV10 gave after the learned potential's quench.", "known_error": "It was 4% from the measured density (root mean square) in 45 oxide glasses and dense films.", "g_per_cm3": 2.58}, "thermal_conductivity": {"method": "Calculated by the harmonic theory of Allen and Feldman, in r²SCAN+rVV10 without spin, by our plane-wave PAW DFT code. That relaxed each cell's atoms again at its volume, to 0.003 eV/Å, and found its force constants by perturbation theory, at 500 eV and Γ. They were interpolated to 4×4×4 wavevectors, with the long-ranged forces of the Born charges. A mode's diffusivity sums its couplings to the others by the heat flux, and we gave that sum's delta function a Gaussian's standard deviation of 1.4 to 1.5 meV, which is four spacings of the lower half of the modes. The modes have Bose–Einstein statistics, and the structure is frozen at every temperature. Anharmonicity, the long free paths of sound waves, any electrons' heat and a film's interfaces are left out.", "known_error": "It usually reads low, and it failed its check on films. For about 55 bulk oxide glasses at room temperature, it gave a median 0.8 of the measured value, and 0.65 to 1.1 for eight in ten. About a quarter of those were measured as diffusivities, which we multiplied by our own heat capacities. For 19 oxide and nitride films the median was 0.8 too, but that range was 0.5 to 1.6, and it predicted the changes between one laboratory's films no better than assuming none. In–Zn and In–Ga–Zn oxides read 0.45 to 0.75, and no oxide of Hf or Zr could be checked. Other temperatures are nearly unchecked, and the cold values can be much lower still, as Si₃N₄'s was at 100 K.", "numerical_tests": "In tests on three to fourteen oxide cells each, other k-points, a higher cutoff or HSE06 moved the value at 300 K by under 2%. Twice the atoms moved Al₂O₃'s by 2%, and SiO₂'s by −1 ± 8%. VASP's force constants, with our own sum, agreed within 3% in two cells.", "at_300_k_w_per_m_k": 0.975, "its_standard_error_over_the_cells": 0.01, "by_cell_at_300_k_w_per_m_k": {"1": 1.01, "2": 0.999, "3": 0.985, "4": 0.99, "5": 0.954, "6": 0.918}, "thermal_diffusivity_at_300_k_mm2_per_s": 0.483, "by_temperature_w_per_m_k": {"100 K": 0.467, "150 K": 0.668, "200 K": 0.807, "250 K": 0.904, "300 K": 0.975, "400 K": 1.07, "500 K": 1.13, "600 K": 1.16}}, "minimum_thermal_conductivity": {"method": "Cahill and Pohl's formula, for comparison, with the speeds of sound from Voigt's averages of VASP's r²SCAN+rVV10 elastic constants. For those a learned potential proposed how the ions follow a strain.", "known_error": "For about 75 oxides and nitrides, the value at 300 K was a median 1.0 times the measured one, and 0.7 to 1.6 for eight in ten. Such cells' Young's moduli average about a fifth under the measured ones, so the speeds are probably a tenth low.", "longitudinal_and_transverse_speeds_km_per_s": [6.17, 3.57], "at_300_k_w_per_m_k": 1.1, "at_high_temperature_w_per_m_k": 1.3}, "thermodynamics": {"method": "Our harmonic sums over the same r²SCAN+rVV10 modes of our DFT code, at constant volume.", "known_error": "They weren't checked against measurements. They leave out anharmonicity, expansion, the glass transition and the configurational entropy.", "heat_capacity_j_per_g_k": {"100 K": 0.275, "150 K": 0.443, "200 K": 0.581, "250 K": 0.693, "300 K": 0.784, "400 K": 0.918, "500 K": 1.01, "600 K": 1.06}, "vibrational_entropy_at_300_k_j_per_k_and_mole_of_atoms": 14.7, "zero_point_energy_mev_per_atom": 95.6}, "vibrations": {"method": "Our sums over the same harmonic r²SCAN+rVV10 modes and Allen–Feldman diffusivities of our DFT code, with the cells pooled. A participation ratio is 1 where all atoms share a mode's energy equally.", "known_error": "They weren't checked against measurements. In four cells of various glasses, VASP's wavenumbers agreed within about 5 cm⁻¹ (root mean square). So small a cell describes the lowest band poorly, and overstates a localised mode's participation ratio.", "columns": ["per cent of the modes", "their mean diffusivity in mm²/s", "per cent of the conductivity at 300 K", "their mean participation ratio at Γ", "per cent of the infrared intensity at Γ, by the Born charges of every cell"], "by_wavenumber_per_cm": {"0 to 100": [5.0, 0.931, 15.2, 0.44, 0.4], "100 to 200": [12.7, 0.673, 26.9, 0.49, 1.4], "200 to 300": [14.0, 0.546, 22.3, 0.45, 3.2], "300 to 400": [13.9, 0.44, 16.0, 0.47, 6.9], "400 to 500": [12.6, 0.349, 10.1, 0.46, 11.0], "500 to 600": [9.1, 0.269, 4.7, 0.36, 7.4], "600 to 700": [4.6, 0.205, 1.5, 0.29, 3.1], "700 to 800": [5.0, 0.173, 1.1, 0.23, 5.8], "800 to 900": [4.1, 0.096, 0.4, 0.13, 7.6], "900 to 1000": [5.6, 0.112, 0.4, 0.12, 18.3], "1000 to 1100": [7.9, 0.2, 0.9, 0.18, 22.6], "1100 to 1200": [4.7, 0.271, 0.5, 0.14, 10.7], "1200 to 1300": [0.8, 0.202, 0.1, 0.05, 1.5]}}, "dielectric_response": {"method": "Perturbation theory in r²SCAN+rVV10 by our DFT code, on a shifted 2×2×2 mesh, with the ions' part from the harmonic modes at Γ. One soft mode can dominate that part in a cell, so these are medians over every cell.", "known_error": "These weren't themselves checked against measurements. In 356 oxide cells both constants were a median 2% above those of a method in VASP, whose static constant erred by about 25% against measured oxides. That one was 1.6 to 1.8 times too high for five of nine films with much La or Zr, and only 0.4 to 0.6 of the four highest measured constants, those of Nb₂O₅, SrTa₂O₆, LaLuO₃ and a bismuth borate.", "electronic_dielectric_constant": 2.42, "static_dielectric_constant": 5.89, "mean_born_charges_e": {"Mg": 2.03, "O": -1.66, "Si": 3.11}}, "run_times": ["r²SCAN+rVV10 relaxation, perturbation theory with a field and Allen–Feldman sums in our DFT code, 6 runs (98 to 100 atoms): 340 to 449 s each on 16 vCPUs (AMD EPYC)."]}